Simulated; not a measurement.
{"subject": "A step of wet etching: the Si–Si bond of Si(SiH₃)(OH)₂–SiH₃, attacked in water by water, helped by NH₃, with 3 further water molecules", "context": "The cluster is a free molecule that stands for one site of silicon, with no lattice to hold it. The etchant is met in ammonia and the SC-1 clean. Clusters and etchants are crossed systematically, so this needn't be a workable etch, and one step's rate isn't a film's etch rate.", "cluster_smiles": "O[Si:1](O)([SiH3])[SiH3:2]", "etchant_smiles": "[OH2:3].N", "numbered_atoms": "1 is the centre, 2 leaves it, and 3 or an atom like it attacks. Protons on N, O, S and halogens are free to move, so the names are of the starting forms.", "total_charge": 0, "method": {"search": "A learned potential (OrbMol-v2), with a correction for the solvent that we fitted to DFT, searched at random for the complexes, intermediates and saddles, with protons passing directly or by way of the other molecules. It kept only paths on which the named etchant breaks the named bond, though a water may bind the centre too, and which leave the cluster's other bonds whole. So an attack by another of the molecules, on another bond or on a capping group may be faster. Most of that search ran on a quicker network that we taught to copy the potential, which then refined the lowest. All structures are closed shells, so no path by way of radicals, or of the solid's own electrons and holes, was searched.", "structures_and_vibrations": "B3LYP-D4 in PySCF, in a C-PCM continuum of water with SMD's radii (but at least 2 Å for metals), then converged the lowest candidates, followed each saddle downhill to both its ends by relaxations in short steps, and gave the vibrations, by differences of its forces. Its basis is def2-SVP on H to F, and def2-TZVP on heavier atoms without the main groups' f functions, with diffuse functions on N, chalcogens and halogens. Every structure, vibration and energy here is from DFT or beyond. ", "energies": "Final energies are single points by PySCF, in the def2-TZVPD basis with density fitting, in SMD's continuum of water at 25 °C, with SMD18's radii for Br and I and at least 2 Å for each metal. Elements past Kr have def2's scalar-relativistic core potentials, and there is no other relativity, no spin–orbit coupling and no counterpoise correction. The second continuum is C-PCM, with 1.2 times the van der Waals radii (1.32 Å for H, and at least 2.4 Å for metals) and no surface tensions. The values in a vacuum are on the same structures. There most ions with two or more negative charges don't bind their last electrons, which only the basis holds in. CCSD(T) is a composite estimate of its basis limit in a vacuum, with ωB97M-V's solvation energy added: Hartree–Fock in quadruple zeta, MP2's correlation extrapolated from triple and quadruple zeta (both by PySCF), and Psi4's DLPNO-CCSD(T) less its local MP2 in triple zeta, with its normal cut-offs, but for a tight one on pairs and looser ones on triples. The bases are jun-cc-pV(n+d)Z for H, B to F and Al to Cl, cc-pwCVnZ for the d block, and aug-cc-pwCVnZ less its highest diffuse shell for the heavier p block, with core potentials from Cu on. The d block's outer cores and the heavier p block's d shells are correlated, and other cores are frozen. On 14 small reactions of ours, the local approximation was 0.014 eV (0.6% of their mean size) from canonical CCSD(T) on average, and at most 0.04 eV (3%), and bound every complex a little too weakly.", "charges_and_bond_orders": "Charges, Wiberg's bond orders (both in intrinsic atomic orbitals) and frontier levels are ωB97M-V's in SMD. Atoms are numbered by their lines in that point's own structure, and angles are in degrees.", "free_energies": "A free energy adds to each method's energy the zero-point and thermal terms of a rigid rotor and harmonic oscillator, with Grimme's free-rotor entropy for soft modes, at 1 mol/L. Each state is the lowest arrangement that was found for it, with no symmetry number or entropy of conformers, so values are for one bond. Changes of conformer and of hydrogen bonds, the moves of protons away from an intermediate's centre or within the reactants' and products' complexes, and a metal's uptake of water are all taken to be fast.", "barriers_and_rates": "The barrier is the largest rise in free energy along the path, from the separate reactants, their complex, or any intermediate that is reached before that rise's top. B3LYP-D4, with estimated thermal terms, judges which minima off the path are so reached. But where such a minimum seemed deep enough to raise the barrier, and its way in lay within about 30 kJ/mol of that top, ωB97M-V at 25 °C settles it for all methods. Every method's barrier is along the path that is lowest by ωB97M-V, which needn't be its own lowest. Rates are Eyring's, with no tunnelling or recrossing. The continuum is that of pure water at 25 °C at every temperature, which is a rough stand-in for a hot or concentrated bath, and its own entropy is counted in the energy. Bringing molecules together costs a gas's entropy here, so a barrier from the separate reactants probably grows too fast with temperature, by roughly 15 kJ/mol in 100 K, and these rates give no reliable activation energy."}, "known_errors": "These calculations missed their check against measurements, in every method. On 31 measured rates of molecules in water, ωB97M-V's barriers are 13 kJ/mol (17%) off on average, which is over a hundredfold in rate. It orders 49 of 53 clearly different pairs of molecules' rates rightly, but its differences are about as far off as the measured ones are large. Against 19 etch rates of Si, Ge and their compounds, each taken as one site's barrier, it's 27 kJ/mol (30%) off, and orders only 16 of 21 clear pairs rightly, so it doesn't predict selectivities. Its 22 activation energies are 30 kJ/mol (51%) too low on average. No molecule tested an oxidation, fluoride's attack on Si, or any bond of Si or Ge but Si–O, and nothing tested HfO₂, ZrO₂, a low-k film or any III–V compound but AlN. For Si–Si and Si–H bonds, ωB97M-V's barriers are 4 kJ/mol (5%) off on average against five etch rates of silicon, in baths with no oxidant. Water's own path also runs in such a bath, so a barrier above water's doesn't mean that this etchant slows the step. In our own tests, three new searches in place of the one, with an earlier and less thorough way of following them up, moved 102 barriers by 4 kJ/mol (6%) on average, 13 of them by over 10, and by at most 26. Converging and vibrating the structures again in a triple-zeta basis on every atom moved 21 smaller cases' barriers by 1.2 kJ/mol (1.4%) on average, and by at most 4. The forces leave out the grid's response. Adding it, on a finer grid, moved 34 structures' free energies by 0.3 kJ/mol on average (0.4% of a typical barrier), and by at most 3.", "separate_reactants": {"about": "The zero of every level is the cluster alone at 1 mol/L, and the etchant together with its waters at 1 mol/L, each in the continuum.", "cluster": {"centre": "Si2", "centre's_charge": 1.08, "centre's_neighbours": [{"atoms": "Si2–Si5", "group": "SiH₃, which leaves", "length_ang": 2.353, "bond_order": 0.93, "charge": 0.33}, {"atoms": "Si2–O1", "group": "OH", "length_ang": 1.664, "bond_order": 0.75, "charge": -0.91, "hydrogen_bonds_accepted": 0, "angle_from_the_leaving_atom": 111}, {"atoms": "Si2–O3", "group": "OH", "length_ang": 1.664, "bond_order": 0.75, "charge": -0.91, "hydrogen_bonds_accepted": 0, "angle_from_the_leaving_atom": 104}, {"atoms": "Si2–Si4", "group": "SiH₃", "length_ang": 2.353, "bond_order": 0.93, "charge": 0.33, "angle_from_the_leaving_atom": 115}], "highest_filled_eV": -9.265, "lowest_empty_eV": 0.773}, "etchant_with_its_waters": {"molecules": "NH₃ + 4 H₂O", "highest_filled_eV": -10.638, "imaginary_modes_counted_as_real_per_cm": ["34i"]}}, "mechanism": "associative: the centre takes a new group, and the bond breaks afterwards", "lowest_path_found": [{"point": "the reactants' complex", "molecules": "Si₃H₇O₂⁻ + NH₄⁺ + 4 H₂O", "free_energy_at_25_C_kJ_per_mol": {"ωB97M-V": 15.7, "PBE0-D3(BJ)": 5.9, "r²SCAN-D4": 1.1, "LC-ωPBE-D3(BJ)": 12.3, "ωB97M-V in C-PCM": 19.6}, "energy_without_thermal_terms_by_ωB97M-V_kJ_per_mol": -48.8, "centre": "Si2", "centre's_charge": 1.09, "centre's_neighbours": [{"atoms": "Si2–Si5", "group": "SiH₃, which leaves", "length_ang": 2.362, "bond_order": 0.91, "charge": 0.29}, {"atoms": "Si2–O1", "group": "OH", "length_ang": 1.67, "bond_order": 0.73, "charge": -0.94, "hydrogen_bonds_accepted": 0, "angle_from_the_leaving_atom": 104}, {"atoms": "Si2–O3", "group": "O", "length_ang": 1.615, "bond_order": 0.89, "charge": -1.03, "hydrogen_bonds_accepted": 3, "angle_from_the_leaving_atom": 112}, {"atoms": "Si2–Si4", "group": "SiH₃", "length_ang": 2.37, "bond_order": 0.89, "charge": 0.26, "angle_from_the_leaving_atom": 111}]}, {"point": "saddle 1", "what": "Between the two ends of its descents, Si2–O9 forms and H27 moves from O9 to N7.", "unstable_mode_per_cm": "752i", "that_mode_mostly_changes": ["N7–H27", "O9–H27"], "free_energy_at_25_C_kJ_per_mol": {"ωB97M-V": 51.8, "PBE0-D3(BJ)": 48.3, "r²SCAN-D4": 43.6, "LC-ωPBE-D3(BJ)": 50.7, "ωB97M-V in C-PCM": 53.9}, "energy_without_thermal_terms_by_ωB97M-V_kJ_per_mol": -10.8, "centre": "Si2", "centre's_charge": 1.06, "centre's_neighbours": [{"atoms": "Si2–Si5", "group": "SiH₃, which leaves", "length_ang": 2.354, "bond_order": 0.92, "charge": 0.32}, {"atoms": "Si2–O1", "group": "OH", "length_ang": 1.698, "bond_order": 0.68, "charge": -0.87, "hydrogen_bonds_accepted": 1, "angle_from_the_leaving_atom": 117}, {"atoms": "Si2–O3", "group": "OH", "length_ang": 1.746, "bond_order": 0.59, "charge": -0.9, "hydrogen_bonds_accepted": 1, "angle_from_the_leaving_atom": 98}, {"atoms": "Si2–Si4", "group": "SiH₃", "length_ang": 2.353, "bond_order": 0.92, "charge": 0.32, "angle_from_the_leaving_atom": 119}, {"atoms": "Si2–O9", "group": "OH₂", "length_ang": 2.114, "bond_order": 0.31, "charge": -0.81, "hydrogen_bonds_accepted": 0, "angle_from_the_leaving_atom": 85}], "other_changing_bonds": [{"atoms": "N7–H27", "length_ang": 1.337, "bond_order": 0.4}, {"atoms": "O9–H27", "length_ang": 1.178, "bond_order": 0.46}]}, {"point": "intermediate 1", "what": "an adduct", "molecules": "Si₃H₉O₃⁻ + NH₄⁺ + 3 H₂O", "free_energy_at_25_C_kJ_per_mol": {"ωB97M-V": 42.5, "PBE0-D3(BJ)": 41.7, "r²SCAN-D4": 37.1, "LC-ωPBE-D3(BJ)": 43.7, "ωB97M-V in C-PCM": 44.2}, "energy_without_thermal_terms_by_ωB97M-V_kJ_per_mol": -34.3, "centre": "Si2", "centre's_charge": 1.11, "centre's_neighbours": [{"atoms": "Si2–Si5", "group": "SiH₃, which leaves", "length_ang": 2.368, "bond_order": 0.89, "charge": 0.28}, {"atoms": "Si2–O1", "group": "OH", "length_ang": 1.72, "bond_order": 0.65, "charge": -0.88, "hydrogen_bonds_accepted": 1, "angle_from_the_leaving_atom": 117}, {"atoms": "Si2–O3", "group": "OH", "length_ang": 1.807, "bond_order": 0.52, "charge": -0.9, "hydrogen_bonds_accepted": 1, "angle_from_the_leaving_atom": 92}, {"atoms": "Si2–Si4", "group": "SiH₃", "length_ang": 2.367, "bond_order": 0.89, "charge": 0.29, "angle_from_the_leaving_atom": 120}, {"atoms": "Si2–O9", "group": "OH", "length_ang": 1.84, "bond_order": 0.5, "charge": -0.91, "hydrogen_bonds_accepted": 1, "angle_from_the_leaving_atom": 91}]}, {"point": "saddle 2", "what": "Between the two ends of its descents, Si2–Si5 breaks and H20 moves from O6 to Si5.", "unstable_mode_per_cm": "109i", "that_mode_mostly_changes": ["Si2–Si5"], "free_energy_at_25_C_kJ_per_mol": {"ωB97M-V": 41.3, "PBE0-D3(BJ)": 40.1, "r²SCAN-D4": 38.8, "LC-ωPBE-D3(BJ)": 52.5, "ωB97M-V in C-PCM": 43.2}, "energy_without_thermal_terms_by_ωB97M-V_kJ_per_mol": -21.4, "note": "By ωB97M-V, with the thermal terms, it lies under a neighbouring minimum, and so is no barrier from that side.", "centre": "Si2", "centre's_charge": 1.39, "centre's_neighbours": [{"atoms": "Si2–Si5", "group": "SiH₃, which leaves", "length_ang": 2.985, "bond_order": 0.38, "charge": -0.15}, {"atoms": "Si2–O1", "group": "OH", "length_ang": 1.715, "bond_order": 0.6, "charge": -0.9, "hydrogen_bonds_accepted": 1, "angle_from_the_leaving_atom": 175}, {"atoms": "Si2–O3", "group": "OH", "length_ang": 1.67, "bond_order": 0.73, "charge": -0.9, "hydrogen_bonds_accepted": 0, "angle_from_the_leaving_atom": 85}, {"atoms": "Si2–Si4", "group": "SiH₃", "length_ang": 2.328, "bond_order": 0.91, "charge": 0.28, "angle_from_the_leaving_atom": 80}, {"atoms": "Si2–O6", "group": "OH", "length_ang": 1.692, "bond_order": 0.66, "charge": -0.84, "hydrogen_bonds_accepted": 2, "angle_from_the_leaving_atom": 83}], "other_imaginary_modes_counted_as_real_per_cm": ["30i"]}, {"point": "the products' complex", "molecules": "Si₂H₅O₃⁻ + SiH₄ + NH₄⁺ + 3 H₂O", "free_energy_at_25_C_kJ_per_mol": {"ωB97M-V": -88.7, "PBE0-D3(BJ)": -74.6, "r²SCAN-D4": -93.2, "LC-ωPBE-D3(BJ)": -79.0, "ωB97M-V in C-PCM": -84.3}, "energy_without_thermal_terms_by_ωB97M-V_kJ_per_mol": -151.1, "centre": "Si2", "centre's_charge": 1.54, "centre's_neighbours": [{"atoms": "Si2–Si5", "group": "SiH₄, which leaves", "length_ang": 4.465, "bond_order": 0, "charge": 0.57}, {"atoms": "Si2–O1", "group": "OH", "length_ang": 1.658, "bond_order": 0.71, "charge": -0.94, "hydrogen_bonds_accepted": 0}, {"atoms": "Si2–O3", "group": "O", "length_ang": 1.597, "bond_order": 0.95, "charge": -1.08, "hydrogen_bonds_accepted": 2}, {"atoms": "Si2–Si4", "group": "SiH₃", "length_ang": 2.358, "bond_order": 0.86, "charge": 0.21}, {"atoms": "Si2–O10", "group": "OH", "length_ang": 1.673, "bond_order": 0.69, "charge": -0.93, "hydrogen_bonds_accepted": 0}]}], "barrier": {"at_25_C_kJ_per_mol": {"ωB97M-V": 51.8, "PBE0-D3(BJ)": 48.3, "r²SCAN-D4": 43.6, "LC-ωPBE-D3(BJ)": 52.5, "ωB97M-V in C-PCM": 53.9}, "range_over_the_methods_kJ_per_mol": 10.3, "that_range_as_percent_of_ωB97M-V's_barrier": 20, "by_ωB97M-V_it_runs": "from the separate reactants to saddle 1", "its_parts_by_ωB97M-V_kJ_per_mol": {"energy_in_a_vacuum": -30.9, "the_continuum": 20.0, "zero_point_energy": 4.2, "thermal_enthalpy": -3.3, "minus_T_times_entropy": 61.8}, "the_same_rise_by_the_structures'_B3LYP-D4_kJ_per_mol": 58.2}, "rates": [{"celsius": 25, "barrier_by_ωB97M-V_kJ_per_mol": 51.8, "log10_of_the_rate_per_second_with_1_mol_per_L_of_etchant": {"ωB97M-V": 3.7, "PBE0-D3(BJ)": 4.3, "r²SCAN-D4": 5.2, "LC-ωPBE-D3(BJ)": 3.6, "ωB97M-V in C-PCM": 3.3}, "log10_of_the_dilute_rate_constant_from_the_separate_reactants_by_ωB97M-V_L_per_mol_s": 3.7}, {"celsius": 80, "barrier_by_ωB97M-V_kJ_per_mol": 63.3, "log10_of_the_rate_per_second_with_1_mol_per_L_of_etchant": {"ωB97M-V": 3.5, "PBE0-D3(BJ)": 4.0, "r²SCAN-D4": 4.7, "LC-ωPBE-D3(BJ)": 3.6, "ωB97M-V in C-PCM": 3.2}}], "net_reaction": {"about": "That bond's reaction with the neutral reagent, between separate molecules in the continuum with no explicit water, each at 1 mol/L but for water, which is pure. Against eight measured equilibria, ωB97M-V's net reactions are 28 kJ/mol (109%) too favourable for the four in which HF replaces a borate's OH, and 6 (47%) off on average for the rest.", "smiles": "O + O[Si](O)([SiH3])[SiH3] >> O[Si](O)(O)[SiH3] + [SiH4]", "free_energy_at_25_C_kJ_per_mol": {"ωB97M-V": -127.6, "PBE0-D3(BJ)": -106.6, "r²SCAN-D4": -122.2, "LC-ωPBE-D3(BJ)": -113.1, "CCSD(T)": -122.5, "ωB97M-V in C-PCM": -131.7}, "energy_without_thermal_terms_by_ωB97M-V_kJ_per_mol": -112.7}, "other_saddles_or_held_points": {"about": "These are the structures' own B3LYP-D4 energies, with no thermal terms, above the reactants' complex. None is on the paths above.", "list": [{"between": ["the products' complex", "an intermediate with the bond broken and a new group on the centre"], "is_a_saddle": true, "energy_kJ_per_mol": 30.4, "changing_bonds_ang": ["Si–H 1.91", "O–H 1.17"]}, {"between": ["intermediate 1", "an intermediate with the bond broken and a new group on the centre"], "is_a_saddle": true, "energy_kJ_per_mol": 53.9, "changing_bonds_ang": ["Si–Si 3.00"]}, {"between": ["intermediate 1", "a side reaction's product"], "is_a_saddle": true, "energy_kJ_per_mol": 64.3, "changing_bonds_ang": ["Si–O 1.92", "O–H 1.18", "N–H 1.33"]}, {"between": ["an adduct", "a side reaction's product"], "is_a_saddle": true, "energy_kJ_per_mol": 70.2, "changing_bonds_ang": ["Si–Si 2.50", "O–H 1.12", "N–H 1.41"]}, {"between": ["the reactants' complex", "an adduct"], "is_a_saddle": true, "energy_kJ_per_mol": 73.6, "changing_bonds_ang": ["Si–O 2.25"]}]}, "starts_in_the_search": 9995, "series": ["Si–SiH₃, with OH or SiH₃ on the centre, in which what changes is the number of SiH₃ groups on the centre", "Si(SiH₃)–SiH₃, with H or OH on the centre, in which what changes is the number of OH groups on the centre", "Si(SiH₃)–SiH₃, with OH or F on the centre, in which what changes is the number of F groups on the centre", "M(OH)₂ with two M′H₃ groups, one of which leaves, in which what changes is the elements M and M′", "Si(SiH₃)(OH)₂–SiH₃ with each etchant"], "structures_ang": {"the separate cluster": ["O -1.272 -1.494 0.429", "Si -0.250 -0.180 0.429", "O -0.117 0.490 1.946", "Si -1.259 1.321 -1.077", "Si 1.951 -0.820 -0.104", "H -1.014 -2.288 0.924", "H -0.899 0.903 2.347", "H -2.605 1.724 -0.587", "H -0.422 2.542 -1.217", "H -1.409 0.693 -2.417", "H 2.867 0.349 -0.034", "H 1.998 -1.378 -1.482", "H 2.433 -1.861 0.844"], "the reactants' complex": ["O 0.866 -0.814 1.734", "Si 0.049 -1.310 0.364", "O -0.934 -0.172 -0.223", "Si 1.674 -1.903 -1.256", "Si -1.152 -3.217 1.074", "O 1.269 2.865 -0.457", "N -0.992 2.116 1.154", "O -0.004 1.267 -2.225", "O -3.561 -0.588 -0.286", "O 2.628 1.201 1.243", "H 1.529 -0.088 1.595", "H -1.036 1.171 0.643", "H 2.524 -3.039 -0.797", "H 1.051 -2.322 -2.545", "H 2.593 -0.769 -1.561", "H -2.106 -2.895 2.175", "H -1.947 -3.797 -0.045", "H -0.249 -4.293 1.572", "H 1.672 3.657 -0.842", "H 0.855 2.362 -1.210", "H -0.817 1.972 2.153", "H -0.209 2.653 0.736", "H -1.868 2.634 1.038", "H -0.753 1.686 -2.674", "H -0.410 0.695 -1.503", "H -3.714 -1.281 -0.945", "H -2.570 -0.453 -0.285", "H 2.204 1.812 0.590", "H 3.406 0.848 0.786"], "saddle 1": ["O -0.638 -1.431 -0.505", "Si 0.434 -0.966 0.726", "O 1.850 -1.573 -0.096", "Si 1.255 1.233 0.893", "Si 0.520 -2.348 2.630", "O -0.058 -0.167 -2.916", "N -2.620 1.549 0.328", "O -1.198 2.236 -2.268", "O -1.235 -0.070 1.664", "O 2.679 -0.367 -2.400", "H -1.571 -1.257 -0.310", "H 1.853 -2.524 -0.288", "H 1.566 1.533 2.320", "H 2.511 1.458 0.122", "H 0.274 2.256 0.442", "H -0.829 -2.683 3.170", "H 1.270 -1.669 3.725", "H 1.223 -3.634 2.355", "H 0.925 -0.145 -2.861", "H -0.739 1.395 -2.520", "H -3.547 1.168 0.120", "H -2.758 2.428 0.832", "H -2.161 1.771 -0.570", "H 2.444 -0.795 -1.536", "H -0.494 2.806 -1.924", "H -1.856 -0.680 2.092", "H -1.893 0.687 1.045", "H -0.313 -0.677 -2.114", "H 3.107 0.467 -2.154"], "intermediate 1": ["O -0.592 -1.508 -0.405", "Si 0.352 -0.860 0.878", "O 1.864 -1.372 0.031", "Si 1.201 1.350 0.873", "Si 0.791 -2.291 2.713", "O -0.086 -0.298 -2.824", "N -2.628 1.585 0.241", "O -1.175 2.079 -2.117", "O -1.146 -0.182 1.704", "O 2.655 -0.388 -2.343", "H -1.544 -1.397 -0.258", "H 1.952 -2.330 -0.089", "H 2.041 1.559 2.093", "H 2.083 1.681 -0.282", "H 0.155 2.412 0.926", "H -0.434 -2.712 3.459", "H 1.663 -1.610 3.718", "H 1.511 -3.545 2.336", "H 0.898 -0.249 -2.801", "H -1.712 2.390 -2.861", "H -3.556 1.203 0.033", "H -2.742 2.464 0.755", "H -2.116 1.772 -0.657", "H 2.404 -0.725 -1.437", "H -0.761 1.230 -2.429", "H -1.738 -0.844 2.092", "H -2.079 0.893 0.834", "H -0.301 -0.792 -1.996", "H 3.041 0.486 -2.184"], "saddle 2": ["O 0.827 1.437 0.453", "Si -0.756 0.887 0.814", "O -0.817 1.489 2.371", "Si -2.050 1.861 -0.859", "Si -3.418 -0.297 1.461", "O -0.303 -0.730 0.609", "N 2.188 0.355 -1.743", "O 2.125 -1.727 1.504", "O 0.028 -1.494 -2.111", "O 4.066 -1.262 -0.368", "H 0.949 2.395 0.506", "H -1.657 1.331 2.827", "H -2.601 0.785 -1.729", "H -1.325 2.814 -1.760", "H -3.191 2.609 -0.266", "H -4.640 -0.096 0.590", "H -3.469 -1.810 1.618", "H -3.994 0.108 2.807", "H 1.733 0.869 -0.953", "H -1.005 -1.348 0.865", "H 2.528 1.008 -2.453", "H 2.974 -0.216 -1.359", "H 1.472 -0.283 -2.143", "H 2.316 -1.277 2.340", "H 1.271 -1.342 1.198", "H -0.160 -1.291 -1.170", "H -0.758 -1.189 -2.590", "H 4.268 -2.109 -0.793", "H 3.399 -1.477 0.333"], "the products' complex": ["O 1.631 -0.139 -0.671", "Si 0.399 -0.618 -1.673", "O -0.468 -1.827 -1.090", "Si -1.003 1.199 -2.211", "Si 1.868 3.180 0.159", "O -1.662 0.552 2.007", "N 0.388 -2.889 1.178", "O 0.935 -0.194 1.989", "O -2.651 -1.287 0.273", "O 1.281 -1.002 -3.042", "H 1.417 -0.093 0.291", "H -1.847 -1.487 -0.303", "H -0.266 2.366 -2.774", "H -2.010 0.795 -3.237", "H -1.772 1.694 -1.036", "H 2.291 3.032 -1.253", "H 2.768 2.399 1.041", "H 1.950 4.614 0.538", "H -2.078 -0.104 1.386", "H -2.097 0.404 2.860", "H -0.370 -3.364 1.678", "H 0.776 -1.342 -3.795", "H 1.171 -3.540 1.064", "H 1.457 0.314 2.627", "H 0.000 0.138 2.067", "H 0.044 -2.530 0.214", "H 0.471 2.718 0.325", "H -3.318 -0.928 -0.330", "H 0.697 -2.060 1.718"]}, "run_times": ["search by a learned potential (OrbMol-v2) plus a model of solvation (29 atoms): 819 s on 32 vCPUs (AMD EPYC).", "convergence of saddles, with the descents to their ends, by B3LYP-D4 in C-PCM water, in PySCF, 6 runs (29 atoms): 725 to 1,541 s each on 8 vCPUs (AMD EPYC, Intel Xeon).", "relaxation of the lowest candidates by B3LYP-D4 in C-PCM water, in PySCF, 4 runs (29 atoms): 47 to 549 s each on 8 vCPUs (AMD EPYC).", "vibrations by B3LYP-D4 in C-PCM water, in PySCF, 5 runs (29 atoms): 795 to 1,314 s each on 16 vCPUs (AMD EPYC, Intel Xeon).", "search by a learned potential (OrbMol-v2) plus a model of solvation, 3 runs (11 to 16 atoms): 25 to 433 s each on 16 vCPUs (AMD EPYC).", "relaxation of the lowest candidates by B3LYP-D4 in C-PCM water, in PySCF, 5 runs (3 to 16 atoms): 15 to 155 s each on 4 vCPUs (AMD EPYC).", "vibrations by B3LYP-D4 in C-PCM water, in PySCF, 5 runs (3 to 16 atoms): 7 to 368 s each on 4 vCPUs (AMD EPYC).", "search by a learned potential (OrbMol-v2) plus a model of solvation, 2 runs (3 to 5 atoms): 10 to 16 s each on 4 vCPUs (AMD EPYC).", "def2-TZVPD single points in PySCF, in four functionals in SMD water, and in ωB97M-V also in C-PCM and a vacuum, 10 runs (3 to 29 atoms): 18 to 1,382 s each on 4 vCPUs (AMD EPYC, Intel Xeon)."]}